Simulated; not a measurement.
{"series": "The residual resistivity of amorphous Ru–Mo–N with Ru:Mo about 2:3", "what_changes": "the share of N", "about": "These values are gathered from the members' own records, and the series may have further members that aren't given here. A pair of members is compared in the methods that have both. The methods disagree on it if two put it in opposite orders, each by more than any stated margin, and it's otherwise too close to tell if one is within that margin. Signs are counted likewise. A percentage is null where the mean size is within the margin. Agreement between methods doesn't show that they're right.", "quantities": [{"quantity": "the residual resistivity, in µΩ·cm", "methods_and_checks": ["The Kubo–Greenwood formula on plane-wave DFT in VASP, with our own extrapolation from an added scattering rate η to none, in three glasses of about 140 atoms that a learned potential quenched, with their atoms at rest after relaxations by a learned potential and then PBEsol. The cells' scatter leaves a value unsure by several per cent or more, in all the methods alike, so close members' order is unsure. We haven't tested the size of the glass's cell, or the speed of its quench. This method missed its lab check on glasses. r²SCAN (or PBEsol, for one with moments) was off by a factor of 1.5 on average, where our limit for passing is 1.35, against the measured resistivities of 14 amorphous alloys of transition metals with Si, Al or N. It was too low for 12 of them, and sevenfold too low for the richest in Si. It also put two of Ti with Si in the wrong order, among three pairs that differ only in composition. All were of two elements, only one had N, and none had Cu, Ru, Rh, Ir, B, C, O or two transition metals."], "members": [{"member": "10.0 at.% N", "note": "A glass began to crystallise in its first quench, and was cooled again faster.", "r²SCAN": 117.0, "PBEsol": 112.0, "LDA": 111.0}, {"member": "40.0 at.% N", "r²SCAN": 203.0, "PBEsol": 191.0, "LDA": 190.0}], "agreement": {"margin": 10.0, "all methods": {"on_each_member's_sign": {"agree": 2, "disagree": 0}, "on_each_pair's_order": {"agree": 1, "disagree": 0}}, "PBEsol against r²SCAN": {"on_each_member's_sign": {"agree": 2, "disagree": 0}, "on_each_pair's_order": {"agree": 1, "disagree": 0}, "mean_difference": -8.5, "mean_absolute_difference_as_percent_of_the_mean_size": 5.3, "mean_absolute_difference_in_changes_between_members_as_percent_of_their_mean_size": 8.1}, "LDA against r²SCAN": {"on_each_member's_sign": {"agree": 2, "disagree": 0}, "on_each_pair's_order": {"agree": 1, "disagree": 0}, "mean_difference": -9.5, "mean_absolute_difference_as_percent_of_the_mean_size": 5.9, "mean_absolute_difference_in_changes_between_members_as_percent_of_their_mean_size": 8.1}}}]}